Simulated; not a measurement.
{"formula": "ScAuSn", "space_group": "F-43m", "property": "Bader charges", "method": {"name": "r²SCAN, with Bader's analysis of the density", "program": "our DFT code", "known_error": "In our tests on over 100 crystals, our DFT code's and VASP's mean charges of an element differed by 0.01 e in the median, and by about 0.3 e at most, in perchlorates, where our DFT code's match a calculation with all the electrons."}, "notes": ["A Bader charge is not an oxidation state: in a salt it's usually smaller, and in an alloy it also counts how the atoms share the space.", "Our own script averages the atoms' charges, and gives any maximum of the density on a bond between two like atoms of a non-metal or metalloid to those atoms.", "The values leave out spin–orbit coupling.", "The remaining notes are on the crystal's structure and ground state.", "In an intermetallic compound, boride, carbide or silicide of a transition metal, the gap in r²SCAN can be too wide as well as too narrow.", "With spin–orbit coupling a gap in r²SCAN is usually too narrow, so it needn't be nearer the real one than the gap without."], "values": {"mean_charges_e": {"Sc": 1.64, "Au": -1.66, "Sn": 0.01}, "mean_basin_volumes_Å3": {"Sc": 12.0, "Au": 29.0, "Sn": 26.6}}, "structure": {"cell": {"a": 6.464}, "sites": [["Sc", "4a", 0, 0, 0], ["Au", "4c", 0.25, 0.25, 0.25], ["Sn", "4b", 0.5, 0.5, 0.5]], "relaxed_in": "r²SCAN", "starting_structure": "a measured one from the Crystallography Open Database"}, "ground_state": {"method": "r²SCAN", "program": "our DFT code", "energy_above_hull_meV_per_atom": 0, "magnetic_order": "none"}, "run_times": {"this_property": ["Our DFT code, r²SCAN single point with Bader charges (3 atoms, 8×8×8 k-mesh): 5 s on 4 vCPUs (Intel Xeon)."]}}